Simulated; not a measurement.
{"formula": "NbI2Cl5", "space_group": "I4mm", "property": "relaxed structure and formation energy", "method": {"name": "r²SCAN+rVV10", "program": "our DFT code", "known_error": "On crystals of molecules or chains in our tests, it missed measured formation enthalpies by 0.07 eV per atom and volumes by 3% on average. Its competing phases and elements may have used any of our builds. Put on one zero, their energies agreed within 0.13 meV per atom in nine of ten, but about one magnetic run in fifty ended in another state."}, "notes": ["The values with spin–orbit coupling rest on a further run, with no atom moved and the spins started along c. All the others leave it out. In our tests on six compounds, our DFT code and VASP differed by 0.01 eV per atom on average in the coupling's effect on the formation energy.", "The hull is built from a list of measured and predicted phases of these elements, in the same method. Most of those were relaxed by a learned potential and then loosely by DFT, which in a few left the potential's cell as it was.", "In our tests the cohesive energies of 22 transition metals missed by 0.4 eV per atom on average, and a compound carries its elements' errors in proportion.", "The states at the Fermi level are averaged over about 0.1 eV.", "A label such as Cl1 counts that element's sites, in the structure's order.", "The formation energy is relative to bcc Nb, solid I₂ and Cl₂ molecules.", "Our list of phases has no other structure of this formula, so none was compared.", "Without a U, r²SCAN+rVV10 can turn an insulating oxide or halide with moments into a metal.", "r²SCAN+rVV10 can give a metal moments that are too large, or that the real one lacks, and can choose the wrong order."], "caution": "Some of these results are doubtful; see the notes after them.", "structure": {"cell": {"a": 9.653, "c": 5.798}, "sites": [["Nb", "2a", 0, 0, 0], ["I", "4b", 0, 0.5, 0.1761], ["Cl", "2a", 0, 0, 0.3868], ["Cl", "8c", 0.164, 0.164, 0.9024]], "relaxed_in": "r²SCAN+rVV10", "before_relaxation": {"source": "a calculated one from the Alexandria database", "space_group": "I4mm", "cell": {"a": 11.025, "c": 5.974}, "sites": [["Nb", "2a", 0, 0, 0], ["I", "4b", 0, 0.5, 0.1664], ["Cl", "2a", 0, 0, 0.377], ["Cl", "8c", 0.1446, 0.1446, 0.9026]]}}, "values": {"formation_energy_eV_per_atom": -1.079, "energy_above_hull_meV_per_atom": 106, "cohesive_energy_eV_per_atom": 3.11, "band_gap_eV": 0.0, "states_at_fermi_level_per_eV_per_atom": 0.52, "unenhanced_sommerfeld_coefficient_mJ_per_K2_per_mol_of_atoms": 1.22, "density_g_per_cm3": 3.22, "volume_Å3_per_atom": 33.77, "magnetic_order": "ferromagnetic", "kind_of_order_is_decided_in_this_method": false, "net_moment_μB_per_formula_unit": 0.18, "formation_energy_with_spin_orbit_eV_per_atom": -1.092, "band_gap_with_spin_orbit_eV": 0.0, "dimensions_of_bonding": 1, "is_polar": true, "nearest_neighbours_Å": {"Nb–Cl": 2.24, "I–I": 2.9}, "neighbours": {"Nb": "5 Cl (1 at 2.24 and 4 at 2.31 Å) [NbCl₅ square pyramid]", "I": "2 I at 2.90 Å (180° apart)", "Cl1": "1 Nb at 2.24 Å", "Cl2": "1 Nb at 2.31 Å"}, "lowest_mixture_of_other_formulas": [{"formula": "NbCl5", "space_group": "C2/m", "share_of_atoms": 0.75, "formation_energy_eV_per_atom": -1.579, "structure_is_from": "the Materials Project"}, {"formula": "I2", "share_of_atoms": 0.25}], "energy_above_that_mixture_meV_per_atom": 106}, "notes_on_the_results": {"notes": ["DFT reaches this structure both by itself and after a learned potential has taken the relaxation's first steps. No distortion of lower symmetry was looked for, except any that an order of spins or orbitals brings, so the crystal may be unstable against one.", "The strongest bonds, judged by their lengths, form chains and separate NbCl₅ groups, and the shortest contact between those is Nb–Cl at 3.56 Å. That joins two of one kind of part, and not parts of different kinds.", "The magnetic order is undecided, since the lowest states are too close to rank with confidence.", "Its states at the Fermi level have no value with spin–orbit coupling, since the ground state and the further runs with it and without it don't all have the same net moment, which may or may not be the coupling's doing."]}, "run_times": {"relaxation_and_ground_state": ["The learned potential PET-MAD, first guess at the structure, which DFT may not use (8 atoms): 10 s on 4 vCPUs (Intel Xeon).", "Our DFT code, r²SCAN+rVV10 single point, 6 runs (8 atoms): from 8 s (81 k-points, light settings) to 21 s (24 k-points, spin-polarised) on 4 vCPUs (Intel Xeon), summing to 94 s.", "Our DFT code, r²SCAN+rVV10 single point, 3 runs (16 atoms, spin-polarised, light settings): from 12 s (48 k-points) to 21 s (108 k-points) on 16 vCPUs (Intel Xeon), summing to 47 s.", "Our DFT code, r²SCAN+rVV10 relaxation, 7 runs (8 atoms): from 9 s (45 k-points, spin-polarised, 7 steps) to 38 s (160 k-points, spin-polarised, 8 steps) on 16 vCPUs, summing to 2.4 min.", "Our DFT code, r²SCAN+rVV10 single point with band energies (8 atoms, 320 k-points, bands at 84 k-points, spin-polarised): 44 s on 16 vCPUs (Intel Xeon).", "Our DFT code, r²SCAN+rVV10 single point with density of states (8 atoms, 81 k-points, 648-point k-mesh for the density of states, spin-polarised): 14 s on 16 vCPUs (Intel Xeon).", "Our DFT code, r²SCAN+rVV10+SOC single point with density of states (8 atoms, 81 k-points, 648-point k-mesh for the density of states): 37 s on 16 vCPUs (Intel Xeon).", "Together these used 83 vCPU-minutes."]}}